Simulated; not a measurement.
{"reaction": "[GaEtCl2]2 → 2 GaEtCl2", "what": "Splitting the dimer of dichloro(ethyl)gallium, in the gas", "ligands": {"Et": "ethyl"}, "about": "Each species is calculated as one uncharged molecule in vacuum, in its lowest form found, whatever its form in a real solid, liquid or vapour. Molecules are chosen to fill series, and some have never been made.", "series": ["Splitting the dimer of MEtCl2, in the gas", "Splitting the dimer of GaCl2Z, in the gas", "Splitting the dimer of GaEtZ2, in the gas"], "method": {"program": "The DFT code, in Gaussian basis sets, with all electrons and scalar relativity (X2C).", "structures": "Shapes, conformers and spins were searched with the learned potential OrbMol-v2. The lowest few of each spin were then relaxed in PBE0-D3(BJ), which also gave the harmonic vibrations. That used x2c-TZVPPall on C and H, and the energies' basis on other atoms.", "energies": "Single points on those structures, each with a search for lower electronic states, in x2c-TZVPPall (quadruple zeta from K on) with added diffuse functions, and with no counterpoise correction. Open shells are unrestricted, and so is a singlet where that lowers it. Each species has the spin that is lowest in ωB97M-V, which is the main method. ωB97M(2) is a double hybrid.", "CCSD(T)": "On restricted Hartree–Fock orbitals, in x2c-TZVPPall, plus MP2's change on going to x2c-QZVPPall with added diffuse functions. Hf to Hg instead have cc-pwCVTZ-PP and cc-pwCVQZ-PP, with core potentials. The valence is correlated, with any shells just under it, and the rest is frozen. It isn't extrapolated to a complete basis.", "thermal_terms": "An ideal gas at 1 bar, of rigid rotors with PBE0-D3(BJ)'s unscaled harmonic vibrations. The entropy of modes under about 100 cm⁻¹ is damped by Grimme's formula. Only one conformer counts, so entropies and free energies of floppy molecules are rough. All the methods share these terms, and the spin–orbit shift.", "charges_and_bond_orders": "Intrinsic charges and spin populations come from the DFT code's own form of intrinsic atomic orbitals, and bond orders are Wiberg–Mayer indices in similar orbitals.", "spin_orbit_coupling": "Only degenerate radicals' first-order lowering is counted, from their PBE0 orbitals, or for a free atom from the DFT code's built-in PBE atom."}, "check_against_measurements": "On 20 measured enthalpies of splitting dimers (halides of Li, Na, K, Al, Ga, In, Sn and Fe, and Al2Me6), ωB97M-V is off by a mean of 5 kJ/mol (3.1%), and passes the marks that were set beforehand. Its changes between like molecules are 14% off, and 28 of the 28 clear ones have the right sign. The other methods' mean errors are PBE0-D3(BJ) 3.7%, r²SCAN-D4 3.7%, ωB97M(2) 2.9%, CCSD(T) 1.5% on 12. CCSD(T)'s leaves out 2 cases with a free Cu atom or opposed spins, withheld by a rule made after this check showed that such values can be far off.", "check_of_the_search": "Of 139 random reactions that were searched again, with 2.5 times the effort and other random starts, 0 of 263 species and 2 of 32 saddles came out over 4 kJ/mol lower. The largest fall in a barrier was 41 kJ/mol (13%). The reaction enthalpies moved by a mean of 0.1 kJ/mol (0.04%). That leaves out 1 whose repeat hadn't ended.", "products_less_reactants": {"enthalpy_at_298_K_kJ_per_mol": {"ωB97M-V": 107.4, "PBE0-D3(BJ)": 108.2, "r²SCAN-D4": 109.1, "ωB97M(2)": 107.6, "CCSD(T)": 106.9}, "agreement": "The 5 values agree on its sign. They span 2 kJ/mol, or 2% of ωB97M-V's.", "its_parts_kJ_per_mol": {"ωB97M-V electronic energy": 112.7, "spin–orbit shift": 0.0, "PBE0-D3(BJ) zero-point energy": -3.9, "heating to 298 K": -1.4}, "PBE0-D3(BJ)_entropy_at_298_K_J_per_mol_K": 199, "ωB97M-V_Gibbs_energy_at_1_bar_kJ_per_mol": {"298 K": 48, "500 K": 6, "700 K": -36}, "D3(BJ)_dispersion's_part_of_PBE0's_value_kJ_per_mol": 25.3}, "ceilings_on_the_rate": {"method": "A rough ceiling, as no path was searched: the equilibrium constant, times the rate at which the two products would rejoin if every collision of hard spheres 5 Å across did so, and at most kT/h. A barrier to rejoining, a change of spin or the need to line up makes the real rate lower, perhaps by powers of ten. It's the forward rate alone, in the high-pressure limit, so a small molecule at a reactor's pressure can be far slower, and a surface far faster. The rates aren't checked against measurements, and an error of 10 kJ/mol changes one 8-fold at 300 °C. The methods share their entropies, whose error can be tenfold too, and isn't in the spread.", "200 °C": {"log10_of_the_rate_per_s": {"ωB97M-V": 8.1, "PBE0-D3(BJ)": 8.0, "r²SCAN-D4": 7.9, "ωB97M(2)": 8.0, "CCSD(T)": 8.1}, "spread_across_methods_in_powers_of_ten": 0.2, "in_ωB97M-V": {"set_by": "the products' parting", "ΔH_kJ_per_mol": 105, "log10_of_the_prefactor_of_exp(−ΔH/RT)_per_s": 19.6}}, "300 °C": {"log10_of_the_rate_per_s": {"ωB97M-V": 10.1, "PBE0-D3(BJ)": 10.1, "r²SCAN-D4": 10.0, "ωB97M(2)": 10.1, "CCSD(T)": 10.2}, "spread_across_methods_in_powers_of_ten": 0.2, "in_ωB97M-V": {"set_by": "the products' parting", "ΔH_kJ_per_mol": 103, "log10_of_the_prefactor_of_exp(−ΔH/RT)_per_s": 19.5}}, "400 °C": {"log10_of_the_rate_per_s": {"ωB97M-V": 11.6, "PBE0-D3(BJ)": 11.5, "r²SCAN-D4": 11.4, "ωB97M(2)": 11.6, "CCSD(T)": 11.6}, "spread_across_methods_in_powers_of_ten": 0.2, "in_ωB97M-V": {"set_by": "the products' parting", "ΔH_kJ_per_mol": 101, "log10_of_the_prefactor_of_exp(−ΔH/RT)_per_s": 19.4}}}, "species": [{"species": "[GaEtCl2]2", "name": "dichloro(ethyl)gallium dimer", "formula": "C4H10Cl4Ga2", "spin": "singlet", "starts_relaxed": {"by the learned potential": 64, "by DFT, until clearly higher": 3}, "in_PBE0-D3(BJ)": {"bonds_to_the_centre": [{"ligand": "Et", "count": 2, "distances_Å": {"Ga–C": 1.943}, "bond_order": 0.88, "relaxed_force_constant_N_per_m": 241, "ligand's_intrinsic_charge_e": -0.2}, {"ligand": "Cl", "count": 2, "distances_Å": {"Ga–Cl": 2.138}, "bond_order": 0.95, "relaxed_force_constant_N_per_m": 229, "ligand's_intrinsic_charge_e": -0.32}, {"ligand": "Cl", "count": 2, "binds": "bridging", "distances_Å": {"Ga–Cl": [2.353, 2.354]}, "sum_of_those_bonds'_orders": 1.08, "ligand's_intrinsic_charge_e": -0.24}], "angles_degrees": {"C–Ga–Cl": [110, 129], "Cl–Ga–Cl": [90, 105]}, "distance_between_the_centres_Å": 3.319, "bond_order_between_the_centres": 0.04, "centre's_charge_e": {"intrinsic": 0.76, "Bader": 1.49}, "dipole_moment_D": 0.03, "highest_filled_level_eV": -8.25, "orbital_gap_eV": 7.35, "zero_point_energy_kJ_per_mol": 358.7, "entropy_at_298_K_J_per_mol_K": 555, "strongest_harmonic_infrared_bands_[cm⁻¹,km/mol]": [[258, 122], [284, 54], [403, 136], [575, 44], [3049, 45]], "atoms_Å": "Ga 0.000 0.000 0.000; C 1.371 0.835 2.412; C 1.613 0.154 1.072; H 0.987 1.849 2.286; H 0.647 0.289 3.018; H 2.298 0.903 2.985; H 2.341 0.700 0.467; H 2.003 -0.859 1.199; Cl -0.257 -0.855 -1.943; Cl -1.743 -0.889 1.309; Ga -2.836 1.194 1.243; C -4.243 0.363 -1.149; C -4.462 1.054 0.189; H -3.873 -0.655 -1.022; H -3.518 0.896 -1.766; H -5.177 0.307 -1.713; H -5.190 0.521 0.805; H -4.840 2.071 0.061; Cl -1.103 2.078 -0.082; Cl -2.554 2.044 3.185"}}, {"species": "GaEtCl2", "name": "dichloro(ethyl)gallium", "formula": "C2H5Cl2Ga", "spin": "singlet", "starts_relaxed": {"by the learned potential": 24, "by DFT, until clearly higher": 2}, "in_PBE0-D3(BJ)": {"bonds_to_the_centre": [{"ligand": "Et", "count": 1, "distances_Å": {"Ga–C": 1.943}, "bond_order": 0.88, "relaxed_force_constant_N_per_m": 237, "ligand's_intrinsic_charge_e": -0.2}, {"ligand": "Cl", "count": 2, "distances_Å": {"Ga–Cl": 2.134}, "bond_order": 0.97, "relaxed_force_constant_N_per_m": 234, "ligand's_intrinsic_charge_e": -0.32}], "angles_degrees": {"C–Ga–Cl": [122, 124], "Cl–Ga–Cl": [114]}, "centre's_charge_e": {"intrinsic": 0.85, "Bader": 1.46}, "dipole_moment_D": 3.14, "highest_filled_level_eV": -8.45, "orbital_gap_eV": 7.27, "zero_point_energy_kJ_per_mol": 177.4, "entropy_at_298_K_J_per_mol_K": 377, "strongest_harmonic_infrared_bands_[cm⁻¹,km/mol]": [[390, 32], [427, 103], [572, 27], [3050, 26], [3133, 16]], "atoms_Å": "Ga 0.000 0.000 0.000; C 0.432 -2.255 1.798; C -0.505 -1.088 1.529; H 0.482 -2.938 0.949; H 1.451 -1.919 1.998; H 0.098 -2.829 2.666; H -0.561 -0.404 2.381; H -1.529 -1.422 1.343; Cl 1.716 -0.428 -1.195; Cl -1.087 1.721 -0.636"}}], "notes_on_the_results": {"remarks": ["The dimer is bridged by 2 Cl."]}, "run_times": ["search over shapes, conformers and spins, with the learned potential OrbMol-v2, 2 runs (10 to 20 atoms): 36 to 358 s each on 4 vCPUs (AMD EPYC).", "PBE0-D3(BJ) relaxations and vibrations, in the DFT code (20 atoms): 753 s on 8 vCPUs (Intel Xeon).", "single points in four functionals, with PBE0's charges and bond orders, in the DFT code (20 atoms): 219 s on 8 vCPUs (AMD EPYC).", "PBE0-D3(BJ) relaxations and vibrations, in the DFT code (10 atoms): 192 s on 4 vCPUs (AMD EPYC).", "single points in four functionals, with PBE0's charges and bond orders, in the DFT code (10 atoms): 112 s on 4 vCPUs (AMD EPYC).", "CCSD(T) in a triple-zeta basis, and MP2 in a quadruple-zeta one, in the DFT code (20 atoms): 28 s on one H200.", "CCSD(T) in a triple-zeta basis, and MP2 in a quadruple-zeta one, in the DFT code (10 atoms): 24 s on 16 vCPUs (AMD EPYC)."]}